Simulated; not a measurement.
{"formula": "Hf4Ru3Rh", "space_group": "Pmmm", "property": "plasma frequency and Fermi velocity", "method": {"name": "r²SCAN", "program": "The DFT code and BoltzTraP2 26.3.1", "known_error": "In our tests on 28 metals, its plasma frequencies missed the measured ones by 13% in the median and were mostly too high, most of all in the magnets Fe and FeSn, at 1.7 and 2.6 times the measured."}, "notes": ["BoltzTraP2 interpolated the bands from 632 irreducible k-points. The sums over the Fermi surface are at 300 K, without spin–orbit coupling. The plasma frequency is Drude's, unscreened. All electrons are taken to have one mean free path λ, which isn't calculated. Correlations that make electrons heavier are left out."], "values": {"plasma_frequency_eV": 4.39, "rms_fermi_velocity_1e5_m_per_s": 5.31, "resistivity_times_mean_free_path_1e-16_ohm_m2": 14.8, "lowest_plasma_frequency_eV": 4.16, "highest_plasma_frequency_eV": 4.55, "resistivity_times_mean_free_path_along_best_axis_1e-16_ohm_m2": 13.8, "resistivity_times_mean_free_path_along_worst_axis_1e-16_ohm_m2": 16.1}, "structure": {"cell": {"a": 3.247, "b": 4.567, "c": 9.13}, "sites": [["Hf", "1a", 0, 0, 0], ["Hf", "1c", 0, 0, 0.5], ["Hf", "2r", 0, 0.5, 0.2481], ["Ru", "1f", 0.5, 0.5, 0], ["Ru", "2s", 0.5, 0, 0.2509], ["Rh", "1h", 0.5, 0.5, 0.5]], "relaxed_in": "r²SCAN", "starting_structure": "a calculated one from the Alexandria database"}, "ground_state": {"method": "r²SCAN", "program": "dft", "energy_above_hull_meV_per_atom": 24, "magnetic_order": "none"}, "notes_on_the_results": {"notes": ["The plasma frequency is 4.55 eV along b, 4.46 along a and 4.16 along c, with a root mean square of 4.39. On their own k-mesh, these sums have 0.44 states per eV and atom at the Fermi level.", "The resistivity times λ is 13.8 × 10⁻¹⁶ Ω m² along b, 14.7 along a and 16.1 along c, with a harmonic mean of 14.8."]}, "run_times": {"this_property": ["r²SCAN single point with band energies (8 atoms, 324 k-points, bands at 108 k-points): 35 s on 4 vCPUs (Intel Xeon).", "r²SCAN single point with band energies, 4 runs (8 atoms, 324 k-points): from 14 s (bands at 249 k-points) to 47 s (bands at 632 k-points) on 16 vCPUs, summing to 1.8 min.", "BoltzTraP2, band interpolation and Boltzmann transport, 3 runs (8 atoms, 9 bands): from 7 s (108 irreducible k-points) to 9 s (632 irreducible k-points) on 4 vCPUs (AMD EPYC), summing to 23 s.", "Together these used 32 vCPU-minutes."]}}